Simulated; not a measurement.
{"formula": "Tl2TcCl4F2", "space_group": "C2/m", "property": "effective masses", "method": {"name": "r²SCAN+rVV10 without spin–orbit coupling or phonons, as the bare bands' conductivity masses, averaged over each edge's carriers at 300 K", "program": "The DFT code and BoltzTraP2 26.3.1"}, "notes": ["A carrier's mass is the harmonic mean over directions.", "The distance to the next band is the least at one k-point, among the states within 0.1 eV of the edge.", "Spin–orbit coupling on its heavy atoms can change the masses markedly.", "The moments are held in their order, which a real crystal may have lost at 300 K. Another order, even of nearly the same energy, can halve or double a heavy mass.", "The remaining notes are on the crystal's structure and ground state.", "Without a U, the gap in r²SCAN+rVV10 of a compound with moments on an open d shell can be several times too narrow.", "r²SCAN+rVV10 can choose the wrong magnetic order, or give one to a crystal that really has none."], "caution": "Some of these results are doubtful; see the notes after them.", "values": {"electron_mass_mₑ": 3.2, "electron_masses_by_direction_mₑ": {"along b": 1.3, "at 17° from a": 7.6, "at 17° from the normal to the ab plane": 27}, "electron_density_of_states_mass_mₑ": 3.8, "effective_density_of_conduction_states_at_300_K_per_cm3": 1.9e+20, "distance_to_the_next_conduction_band_of_its_spin_eV": 0.59, "hole_mass_mₑ": 5.1, "hole_masses_by_direction_mₑ": {"along b": 3.1, "at 22° from [10−1]": 5.6, "at 15° from [101]": 11}, "hole_density_of_states_mass_mₑ": 6.0, "effective_density_of_valence_states_at_300_K_per_cm3": 3.7e+20, "distance_to_the_next_valence_band_of_its_spin_eV": 0.03}, "structure": {"cell": {"a": 10.965, "b": 6.82, "c": 5.514, "beta": 100.73}, "sites": [["Tl", "4i", 0.3287, 0, 0.6854], ["Tc", "2a", 0, 0, 0], ["Cl", "8j", 0.0976, 0.2462, 0.8036], ["F", "4i", 0.1412, 0, 0.2701]], "relaxed_in": "r²SCAN+rVV10", "starting_structure": "a calculated one from the Alexandria database"}, "ground_state": {"method": "r²SCAN+rVV10", "program": "dft", "energy_above_hull_meV_per_atom": 30, "magnetic_order": "antiferromagnetic"}, "notes_on_the_results": {"notes": ["The magnetic cell is twice as large as the crystal's primitive cell. That folds the bands, so the next band can be the same one, brought from another wavevector."], "on_the_method": {"known_error": "We have no test on magnets or on crystals of molecules or on bands as narrow as its electrons' and holes', whose masses depend strongly on the functional, and whose real carriers often hop as small polarons."}}, "run_times": {"this_property": ["r²SCAN+rVV10 single point with band energies, 5 runs (18 atoms, 108 k-points, spin-polarised): from 28 s (bands at 46 k-points) to 95 s (bands at 320 k-points) on 16 vCPUs, summing to 4.3 min.", "BoltzTraP2, band interpolation and Boltzmann transport (18 atoms, 8 bands, 317 irreducible k-points): 4 s on 4 vCPUs (AMD EPYC).", "Together these used 69 vCPU-minutes."]}}